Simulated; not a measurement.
{"formula": "BaAuZn2Sn", "space_group": "I4mm", "property": "optical response and colour of a metal", "method": {"name": "r²SCAN", "program": "dft", "known_error": "In our tests on 21 metals, its reflectance near 633 nm missed the measured one by 4 percentage points in the median, but by 19 to 28 in copper, TiN and AuAl₂, and in an earlier test by 38 in VN."}, "notes": ["The spectrum is that of independent particles, without local fields or spin–orbit coupling. The free electrons' damping isn't calculated, but taken as 0.1 eV. The transitions between bands are smeared by 0.1 eV, and their lifetimes, which would smooth peaks and dips, are left out.", "A reflectance is a flat surface's at normal incidence, and the colour is that of its mirror reflection in daylight. They and ε are means over polarisations. The film is free-standing and has that mean ε, and the sunlight is AM1.5G. The sphere is far smaller than the wavelength, and a value for a range is a mean over photon energy. The dip is the lowest clear local minimum from 390 to 750 nm, and its place is only rough.", "r²SCAN puts the filled d bands of Au too high, so any transitions from them begin too low, in a true metal by some tenths of an eV.", "The lowest plasmon is taken as the first energy at which ε₁ rises through zero with an ε₂ under 2, or under 5 if that zero is sharp. The strongest peak of energy loss can lie far higher. Over 8 eV ε₁ often grazes zero, so the plasmon can be many eV wide, and another zero could have counted. Its energy hasn't been tested against measurement."], "values": {"unscreened_plasma_energy_of_free_electrons_eV": 4.85, "least_unscreened_plasma_energy_over_polarisations_eV": 4.75, "polarisation_of_plasmon_and_onset": "none, as they are those of the mean ε", "lowest_plasmon_eV": 10.77, "interband_onset_eV": null, "reflectance_percent": {"450 nm": 54, "550 nm": 59, "633 nm": 56, "650 nm": 56}, "permittivity_at_633_nm": {"ε1": -0.05, "ε2": 22}, "dip_in_reflectance": {"wavelength_nm": 480, "reflectance_percent": 54}, "interband_ε2": {"0.5 eV": 8.4, "0.75 eV": 12, "1 eV": 21, "1.25 eV": 21, "1.5 eV": 26, "2 eV": 22, "3 eV": 12, "5 eV": 5.5}, "plasmonic_quality_−ε1/ε2_at_633_nm": 0.0, "colour_CIELAB": {"L*": 80, "a*": -1, "b*": 2, "C*": 3}, "sunlight_absorbed_by_an_opaque_piece_percent": 42, "daylight_through_a_10_nm_film_percent": 22, "width_of_hyperbolic_range_eV": 0.0, "absorption_of_a_small_sphere_in_water_um2_per_um3": {"400 to 700 nm": 16, "700 to 1350 nm": 5.4}, "mean_interband_ε2_from_800_to_2500_nm": 18}, "structure": {"cell": {"a": 4.633, "c": 11.234}, "sites": [["Ba", "2a", 0, 0, 0], ["Au", "2a", 0, 0, 0.3713], ["Zn", "4b", 0, 0.5, 0.257], ["Sn", "2a", 0, 0, 0.6242]], "relaxed_in": "r²SCAN", "starting_structure": "a calculated one from the Open Quantum Materials Database"}, "ground_state": {"method": "r²SCAN", "program": "dft", "energy_above_hull_meV_per_atom": 29, "magnetic_order": "none"}, "notes_on_the_results": {"notes": ["The free electrons' plasma energy is 4.85 eV (4.7 across c and 5.0 along c). The mean ε₁ first rises through zero at 0.91 eV, but with an ε₂ of 21 that is too damped to count as a plasmon. The lowest zero that is sharp, or has little loss, is the plasmon at 10.77 eV.", "Up to 8 eV, the mean ε₂ of the transitions between bands has a local peak of 26 at 1.5 eV. It is already over 1 at 0.3 eV, the lowest energy that is looked at, so no onset is given. A clear window, in which it stays under 1 just above the plasmon, is looked for only where the plasmon lies under 5 eV.", "At 633 nm, by axis, ε is 2.7 + 25i across c and −5.6 + 16i along c. Depending on the polarisation, it reflects 56% across c and 58% along c, a contrast of 3 points by the unrounded values.", "The absorption of a small sphere of it in water has no strong, clear peak between 0.5 and 5 eV, but rises to 92 μm² per μm³ by 5 eV. The sphere's plasmon needs ε₁ near −3.5 and a small ε₂.", "From 0.90 eV to 2.10 eV, ε₁ is negative for one polarisation and positive for another, and that is the widest of several such stretches. But to count as hyperbolic it has to be larger in size than ε₂ in both, and no such range is 0.05 eV wide. Within that stretch it comes nearest at 1.12 eV, where ε is 9.2 + 19i across c and −11 + 26i along c."]}, "run_times": {"this_property": ["r²SCAN single point with independent-particle optics (5 atoms, 512 k-points, 75 bands, k·p interpolation between the k-points): 67 s on 4 vCPUs (AMD EPYC)."]}}